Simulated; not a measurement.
{"formula": "TiP3TeO12", "space_group": "R3c", "property": "electric field gradients and quadrupole couplings", "method": {"name": "r²SCAN", "program": "dft", "known_error": "In our tests on 74 crystals, 83 quadrupole couplings of various elements lay typically 10% from the measured ones, and within 25% four times in five, though small ones can be far off."}, "notes": ["The gradients are for atoms at rest. Vzz is the tensor's principal value of largest size. A coupling is the size of eQVzz/h, for the isotope's tabulated quadrupole moment Q (Stone, IAEA, INDC(NDS)-0833, 2021). A site's number counts its element's sites in the structure's order.", "Spin–orbit coupling is left out, which can move the gradients at and beside Te. In our tests it moved some heavy elements' by next to nothing, and Bi's in Bi₂Se₃ by over half."], "caution": "Some of these results are doubtful; see the notes after them.", "values": {"sites": {"Ti": {"Vzz_1e21_V_per_m2": 0.29, "asymmetry": 0.0, "Vzz_axis": "along c", "isotope": "49Ti", "quadrupole_coupling_size_MHz": 1.73, "highest_NQR_line_MHz": 0.37}, "P": {"Vzz_1e21_V_per_m2": -2.28, "asymmetry": 0.8}, "Te": {"Vzz_1e21_V_per_m2": 1.29, "asymmetry": 0.0}, "O1": {"Vzz_1e21_V_per_m2": 10.1, "asymmetry": 0.07, "isotope": "17O", "quadrupole_coupling_size_MHz": 6.23, "highest_NQR_line_MHz": 1.87}, "O2": {"Vzz_1e21_V_per_m2": 14.1, "asymmetry": 0.34, "isotope": "17O", "quadrupole_coupling_size_MHz": 8.76, "highest_NQR_line_MHz": 2.57}, "O3": {"Vzz_1e21_V_per_m2": 12.8, "asymmetry": 0.34, "isotope": "17O", "quadrupole_coupling_size_MHz": 7.9, "highest_NQR_line_MHz": 2.32}, "O4": {"Vzz_1e21_V_per_m2": 9.77, "asymmetry": 0.06, "isotope": "17O", "quadrupole_coupling_size_MHz": 6.05, "highest_NQR_line_MHz": 1.81}}}, "structure": {"cell": {"a": 8.622, "c": 22.158}, "sites": [["Ti", "6a", 0, 0, 0.0019], ["P", "18b", 0.0025, 0.2899, 0.1091], ["Te", "6a", 0, 0, 0.2151], ["O", "18b", 0.0234, 0.1954, 0.0549], ["O", "18b", 0.0167, 0.188, 0.7712], ["O", "18b", 0.1581, 0.4458, 0.8341], ["O", "18b", 0.1707, 0.4699, 0.1193]], "relaxed_in": "r²SCAN", "starting_structure": "a calculated one from the Materials Project"}, "ground_state": {"method": "r²SCAN", "program": "dft", "energy_above_hull_meV_per_atom": 53, "magnetic_order": "none"}, "notes_on_the_results": {"notes": ["At P, Te, O1, O2, O3 and O4, a coarser mesh of k-points may change the gradient by up to a quarter, or by 0.04 × 10²¹ V/m² where it is small.", "Where the asymmetry is near 1, Vzz's sign and axis say little.", "The remaining notes are on the crystal's structure and ground state.", "The ground state's Fermi level lies about 1.1 eV above a gap of about 0.7 eV, with 2 electrons between them for every 34 atoms, and about 1.1 eV below a gap of about 0.4 eV, with 2 holes between them for every 34 atoms."]}, "run_times": {"this_property": ["r²SCAN single point with electric field gradients, 2 runs (34 atoms): 17 s (5×5×5 k-mesh) and 36 s (6×6×6 k-mesh) on 16 vCPUs (AMD EPYC)."]}}